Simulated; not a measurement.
{"material": "amorphous La₂Si₂O₇", "defect": "O vacancy", "method": "These results are calculated by density functional theory, in the hybrid HSE06 unless a key names another functional. The film is modelled by 6 periodic cells, with no surface, which were chosen from 8 for a low energy, a wide gap and few dangling bonds. First the learned potential PET-MAD-S 1.6 quenched them from the melt at about 70 K/ps, with springs to keep hot anions from pairing. r²SCAN then aged each by keeping whichever of over 100 local disturbances lowered it, and r²SCAN+rVV10 relaxed it to zero stress. Plain r²SCAN then relaxed its atoms once more. Each site is a random O atom of a cell. The film only relaxes about the defect, and isn't melted or annealed with it. The search can move the defect by a bond or more, and to another place at each charge. Our plane-wave PAW DFT code relaxed each charge at fixed volume and spin, first in r²SCAN (500 eV) from distorted starts and from the neighbouring charges' structures, and then in HSE06 (450 eV) from the best of those, at Γ. Spin–orbit coupling and zero-point motion are left out. Charged cells have Kumagai and Oba's correction, and vertical levels that of Gake et al., both in our own code, with the film's dielectric constants from perturbation theory in r²SCAN, at Γ in one to three of its cells.", "known_error": "In our tests, mostly on vacancies, H and main-group guests in oxides and nitrides, a site's thermodynamic level in HSE06 moved by 0.05 eV in VASP at the same structures (root mean square), by 0.2 in a cell four times as large, and by 0.2 with 60% more starts, which moved a mean of six sites by 0.1. Most hardly moved, and a few by 1 eV or more. Those starts moved HSE06's vertical levels by 0.4 eV, and formation energies in both HSE06 and r²SCAN by 0.2, apart from two sites in Si₃N₄. Where we compared them, HSE06's gaps of such cells lay from about 1.5 eV under measured ones (SiO₂ and AlN) to about 1 over (Nb₂O₅), so whether a level near an edge is in a real film's gap isn't settled.", "check_against_measurements": "In HSE06, eleven vertical levels in amorphous oxides were 0.9 eV from measured absorption, photoemission and detrapping energies (root mean square), which misses our bar of 0.6, though an absorption also has the attraction that these leave out. The error in a change was 1.2 eV, against 2.1 for predicting none. HSE06's thermodynamic levels in two silicate glasses failed against redox potentials in melts: under 80% of pairs were in order, and changes were worse than predicting none. A melt compensates each charge and these cells don't, and the errors follow the defect's charge, by about 1 eV for each unit.", "definitions": "A level is the Fermi level at which two relaxed charges are equal in energy, whatever barrier lies between them. A vertical level keeps the atoms of its first charge, and has no attraction between electron and hole. Each method's edges are its own highest filled and lowest empty levels of the same cell with nothing added. They can be tail states, and they and the film's own traps can lie on the miscoordinated atoms that a fast quench leaves. U is the level at which a charge gains an electron less that at which it loses one. It is given only at sites where every carrier is on or beside the defect, so its mean needn't be the difference of the mean levels. A carrier counts as spread if under about half of it lies in a sphere of 15 atoms' volume. So small a cell can't hold a shallow, hydrogen-like state. A state with no unpaired electron is spin-restricted. Each method has its own state of each charge, which is the lowest that it found, except that one with a spread carrier has to be 0.7 eV lower to count, and one with a carrier trapped elsewhere 0.5 eV. Charges that weren't tried can be lower, as the film itself can trap further carriers. A bond is any contact within 0.45 Å of the covalent radii's sum that no third atom bridges at over 80°. Formation energies have the Fermi level at the method's own valence edge, and exchange atoms with O₂ molecules. They leave out what the glass itself gained, where undoing the defect shows a gain. That as first relaxed is of the vacancy where it was made, with no search. An atom's spin or share is that in its Voronoi cell.", "charges_tried": ["+2", "+1", "0", "−1", "−2"], "site": "4 of 6", "place_angstrom": [6.96, 2.61, 4.5], "bonds_of_the_O_that_was_there_in_r2scan": "Si at 1.67, Si at 1.67, La at 2.59 Å", "the_host_cells_atoms_by_number_of_bonds_in_r2scan": {"La": {"7": 9, "8": 11}, "O": {"2": 6, "3": 37, "4": 27}, "Si": {"4": 20}}, "structure_before_relaxing_made_from_the_r2scan_host": {"lattice_angstrom": [[11.594, 0.433, 0.045], [0.423, 11.785, 0.27], [0.039, 0.266, 11.547]], "positions_angstrom": {"La1": [11.69, 1.93, 10.13], "La2": [5.4, 6.69, 3.81], "La3": [5.54, 3.78, 9.03], "La4": [1.68, 7.11, 2.46], "La5": [2.42, 5.55, 10.55], "La6": [10.77, 10.12, 4.49], "La7": [8.14, 5.8, 6.64], "La8": [7.86, 1.91, 0.59], "La9": [6.94, 9.87, 1.71], "La10": [2.31, 8.51, 5.87], "La11": [8.22, 9.17, 9.61], "La12": [11.23, 7.42, 8.13], "La13": [4.3, 11.31, -0.35], "La14": [8.88, 5.69, 10.52], "La15": [5.72, 9.76, 6.34], "La16": [11.24, 1.86, 6.17], "La17": [9.52, 6.13, 2.95], "La18": [7.69, 0.69, 6.08], "La19": [2.5, 3.75, 3.77], "La20": [3.79, 1.37, 6.9], "O21": [11.83, 5.57, 4.06], "O22": [1.17, 5.06, 8.59], "O23": [5.04, 6.18, 0.65], "O24": [7.42, 1.89, 9.53], "O25": [5.51, 12.78, 9.32], "O26": [6.04, 2.8, 6.89], "O27": [5.96, 5.86, 8.06], "O28": [0.39, 9.15, 11.38], "O29": [3.55, 8.46, 3.29], "O30": [6.94, 7.68, 5.48], "O31": [5.33, 1.5, 0.43], "O32": [8.02, 8.3, 3.1], "O33": [1.81, 0.94, 11.66], "O34": [9.4, 1.95, 4.73], "O35": [0.67, 3.67, 10.91], "O36": [2.05, 1.39, 5.09], "O37": [5.17, 3.83, 1.8], "O38": [0.91, 8.43, 4.11], "O39": [6.08, 4.99, 5.26], "O40": [8.93, 7.01, 8.53], "O41": [1.37, 4.0, 6.07], "O42": [10.89, 7.77, 1.8], "O43": [10.59, 5.49, 6.58], "O44": [0.71, 11.15, 8.43], "O45": [10.34, 11.55, 6.72], "O46": [8.82, 4.54, 4.57], "O47": [3.11, 2.29, 1.72], "O48": [8.54, 3.02, 2.39], "O49": [0.53, 2.5, 1.81], "O50": [6.31, 8.57, 8.31], "O51": [4.29, 7.69, 7.0], "O52": [1.46, 4.9, 1.29], "O53": [5.73, 9.53, 3.85], "O54": [9.49, 2.04, 7.83], "O55": [4.49, 10.74, 1.95], "O56": [4.0, 3.8, 10.99], "O57": [3.32, 5.77, 3.69], "O58": [3.26, 3.56, 8.01], "O59": [9.45, 9.68, 0.51], "O60": [6.91, 4.52, 11.41], "O61": [11.02, 10.83, 2.35], "O62": [8.01, 4.22, 8.55], "O63": [0.96, 11.17, 5.2], "O64": [8.16, 10.04, 5.28], "O65": [7.0, 11.34, 10.95], "O66": [2.44, 0.51, 9.03], "O67": [9.53, 3.19, 10.31], "O68": [7.12, 7.39, 10.9], "O69": [3.52, 10.73, 4.56], "O70": [10.12, 7.74, 10.82], "O71": [5.87, 11.94, 6.24], "O72": [5.31, 8.88, 0.04], "O73": [7.66, 11.35, 8.43], "O74": [1.63, 0.33, 2.7], "O75": [1.45, 7.59, 9.46], "O76": [4.32, 2.97, 4.97], "O77": [2.56, 7.76, 11.76], "O78": [3.18, 10.48, 7.41], "O79": [0.26, 9.03, 6.87], "O80": [9.88, 0.77, 11.46], "O81": [1.09, 6.57, 6.18], "O82": [2.54, 9.91, 10.04], "O83": [10.27, 9.83, 8.85], "O84": [8.49, 11.58, 1.96], "O85": [7.05, 5.7, 2.22], "O86": [4.61, 7.21, 9.77], "O87": [10.37, 4.9, 1.03], "O88": [0.79, 2.45, 7.99], "O89": [9.53, 7.72, 5.08], "Si90": [0.27, 3.86, 0.87], "Si91": [10.62, 8.49, 0.39], "Si92": [7.01, 12.23, 9.6], "Si93": [9.93, 11.14, 1.26], "Si94": [1.67, 3.8, 7.73], "Si95": [8.14, 8.49, 4.73], "Si96": [11.13, 10.62, 7.77], "Si97": [1.75, 8.6, 10.66], "Si98": [2.35, 10.9, 8.71], "Si99": [4.25, 9.9, 3.3], "Si100": [8.48, 3.08, 3.99], "Si101": [5.8, 3.42, 5.39], "Si102": [5.27, 7.3, 8.23], "Si103": [6.13, 5.0, 1.11], "Si104": [5.52, 7.63, 11.11], "Si105": [1.83, 0.02, 4.26], "Si106": [8.7, 2.83, 8.96], "Si107": [11.91, 5.7, 5.68], "Si108": [1.73, 1.4, 1.53], "Si109": [4.41, 2.76, 0.8]}}, "gap_in_hse06_ev": 5.71, "gap_in_r2scan_ev": 4.49, "levels": [{"charges": "+2/+1", "above_valence_edge_in_hse06_ev": 4.18, "below_conduction_edge_in_hse06_ev": 1.53, "above_valence_edge_in_r2scan_ev": 3.28}, {"charges": "+1/0", "above_valence_edge_in_hse06_ev": 1.91, "below_conduction_edge_in_hse06_ev": 3.8, "above_valence_edge_in_r2scan_ev": 1.2}, {"charges": "0/−1", "above_valence_edge_in_hse06_ev": 5.04, "below_conduction_edge_in_hse06_ev": 0.67, "above_valence_edge_in_r2scan_ev": 4.13, "notes_on_hse06": ["Here a carrier lies mainly on the film's atoms beyond the defect's first neighbours at charge −1, in a trap that the film has anyway or that the defect made, or the defect has moved."]}, {"charges": "−1/−2", "above_valence_edge_in_hse06_ev": 6.09, "below_conduction_edge_in_hse06_ev": -0.38, "above_valence_edge_in_r2scan_ev": 5.32, "notes_on_hse06": ["Here it lies above the conduction edge, so charge −2 is at best metastable.", "Here a carrier lies mainly on the film's atoms beyond the defect's first neighbours at charge −1, in a trap that the film has anyway or that the defect made, or the defect has moved."]}, {"charges": "+2/0", "above_valence_edge_in_hse06_ev": 3.05, "below_conduction_edge_in_hse06_ev": 2.67, "above_valence_edge_in_r2scan_ev": 2.24}], "vertical_levels": [{"from_charge": "+1", "to_charge": "+2", "above_valence_edge_in_hse06_ev": 0.21, "below_conduction_edge_in_hse06_ev": 5.5}, {"from_charge": "+1", "to_charge": "0", "above_valence_edge_in_hse06_ev": 3.78, "below_conduction_edge_in_hse06_ev": 1.93}, {"from_charge": "0", "to_charge": "+1", "above_valence_edge_in_hse06_ev": 0.32, "below_conduction_edge_in_hse06_ev": 5.39}, {"from_charge": "−2", "to_charge": "−1", "above_valence_edge_in_hse06_ev": 3.0, "below_conduction_edge_in_hse06_ev": 2.72}], "u_by_charge_in_hse06_ev": {"+1": -2.27}, "neutral_formation_energy_as_first_relaxed_in_hse06_ev": 5.62, "neutral_formation_energy_as_first_relaxed_in_r2scan_ev": 5.82, "states_in_hse06": [{"charge": "+2", "unpaired_electrons": 0, "lowest_of_the_charges_tried_at_fermi_levels": "below 3.05 eV", "formation_energy_in_hse06_ev": -0.47, "formation_energy_in_r2scan_ev": 1.34, "correction_included_in_hse06_ev": 0.31, "O_atoms_that_moved_over_1.2_angstrom_and_may_have_moved_the_defect": 2, "unpaired_electrons_tried_in_either_method": [0], "starts": {"HSE06": 1, "r²SCAN": 16}, "largest_force_ev_per_angstrom": 0.009, "relaxed_positions_of_atoms_that_moved_over_0.15_angstrom": {"La1": [11.66, 1.97, 10.47], "La2": [5.57, 6.66, 3.97], "La3": [5.43, 3.58, 9.6], "La4": [1.87, 7.2, 2.38], "La5": [2.19, 5.46, 10.68], "La6": [10.84, 10.31, 4.49], "La7": [8.33, 5.78, 6.57], "La9": [7.04, 9.66, 1.67], "La11": [8.12, 9.1, 9.41], "La13": [4.3, 11.15, -0.37], "La16": [11.35, 1.95, 6.25], "La17": [10.26, 6.84, 3.56], "La18": [7.62, 0.81, 6.21], "La19": [2.69, 3.91, 3.92], "La20": [3.79, 1.57, 7.09], "O21": [12.25, 5.54, 4.33], "O22": [0.75, 4.95, 8.9], "O23": [4.91, 6.1, 0.34], "O25": [5.51, 12.85, 9.5], "O26": [5.83, 3.0, 7.3], "O27": [5.35, 5.52, 7.71], "O28": [0.36, 9.17, 11.19], "O29": [3.18, 8.87, 3.28], "O30": [7.08, 7.73, 5.52], "O31": [5.51, 1.8, 0.39], "O32": [8.5, 8.72, 3.39], "O33": [2.04, 1.07, 11.78], "O34": [10.22, 2.71, 4.5], "O35": [0.22, 3.71, 11.43], "O36": [2.23, 1.4, 5.14], "O37": [5.19, 4.04, 1.94], "O38": [0.49, 8.05, 4.07], "O39": [6.35, 4.94, 5.41], "O41": [1.3, 3.84, 6.45], "O42": [11.05, 7.59, 1.5], "O43": [10.66, 5.67, 6.5], "O45": [10.39, 11.7, 6.66], "O46": [8.97, 5.04, 4.26], "O47": [3.42, 2.17, 2.08], "O48": [8.39, 2.91, 2.61], "O49": [0.89, 2.37, 2.19], "O50": [6.27, 8.29, 8.08], "O51": [4.28, 7.67, 6.66], "O52": [1.47, 4.87, 1.59], "O53": [5.7, 9.22, 3.78], "O54": [9.15, 2.29, 7.56], "O55": [4.79, 10.74, 1.95], "O56": [3.79, 3.83, 11.32], "O57": [3.44, 5.99, 3.67], "O58": [2.99, 3.58, 8.61], "O60": [6.95, 4.59, 11.55], "O62": [7.81, 4.33, 8.7], "O63": [1.24, 11.01, 5.2], "O64": [7.98, 10.27, 5.54], "O68": [7.04, 7.34, 10.68], "O69": [3.91, 10.87, 4.65], "O70": [10.05, 7.78, 10.64], "O71": [5.87, 12.13, 6.41], "O72": [5.22, 8.82, -0.18], "O74": [1.92, 0.11, 2.75], "O76": [3.99, 3.82, 5.81], "O78": [3.17, 10.33, 7.38], "O81": [1.34, 6.5, 6.48], "O83": [10.17, 9.89, 8.7], "O85": [6.82, 6.17, 2.09], "O86": [4.53, 7.12, 9.52], "O87": [10.51, 4.46, 2.3], "O88": [0.59, 2.35, 8.3], "O89": [9.62, 8.12, 5.58], "Si90": [0.32, 3.73, 1.46], "Si91": [10.65, 8.47, 0.22], "Si94": [1.44, 3.72, 8.12], "Si95": [8.24, 8.75, 5.0], "Si100": [9.48, 3.71, 3.47], "Si101": [5.34, 4.33, 6.49], "Si102": [5.09, 7.17, 7.96], "Si103": [6.06, 5.19, 1.1], "Si104": [5.42, 7.58, 10.87], "Si105": [2.09, -0.01, 4.36], "Si106": [8.58, 2.92, 8.92], "Si107": [12.16, 5.66, 5.93], "Si108": [2.05, 1.32, 1.73], "Si109": [4.48, 2.86, 1.03]}}, {"charge": "+1", "unpaired_electrons": 1, "carriers": "on or beside the defect", "formation_energy_in_hse06_ev": 3.71, "formation_energy_in_r2scan_ev": 4.62, "correction_included_in_hse06_ev": 0.08, "atoms_with_most_spin": [{"atom": "Si101", "spin": 0.28, "from_where_the_vacancy_was_made_angstrom": 1.7, "bonds": "O at 1.58, O at 1.58, O at 1.62 Å"}, {"atom": "Si100", "spin": 0.28, "from_where_the_vacancy_was_made_angstrom": 1.5, "bonds": "O at 1.57, O at 1.59, O at 1.61 Å"}], "unpaired_electrons_tried_in_either_method": [1], "starts": {"HSE06": 1, "r²SCAN": 27}, "largest_force_ev_per_angstrom": 0.05, "relaxed_positions_of_atoms_that_moved_over_0.15_angstrom": {"La18": [7.66, 0.5, 6.1], "O22": [1.35, 5.04, 8.55], "O26": [6.18, 2.7, 6.79], "O34": [9.13, 2.11, 5.05], "O48": [8.08, 2.82, 2.66], "O54": [9.78, 2.02, 8.16], "O58": [3.39, 3.49, 7.83], "O63": [0.85, 11.3, 5.13], "O67": [9.46, 3.26, 10.46], "O76": [4.46, 2.86, 4.82], "Si100": [8.33, 3.19, 4.16]}}, {"charge": "0", "unpaired_electrons": 0, "carriers": "on or beside the defect", "lowest_of_the_charges_tried_at_fermi_levels": "above 3.05 eV and below 5.04 eV", "formation_energy_in_hse06_ev": 5.63, "formation_energy_in_r2scan_ev": 5.82, "shortest_new_or_shortened_unbridged_contacts_between_the_films_cations": ["Si100–Si101 at 2.44 Å"], "unpaired_electrons_tried_in_either_method": [0, 2], "starts": {"HSE06": 1, "r²SCAN": 21}, "largest_force_ev_per_angstrom": 0.028, "relaxed_positions_of_atoms_that_moved_over_0.15_angstrom": {"La19": [2.65, 3.66, 3.8], "O22": [1.33, 5.06, 8.54], "O26": [6.13, 2.67, 6.84], "O34": [9.15, 2.13, 5.04], "O46": [8.72, 4.67, 4.56], "O48": [8.16, 2.86, 2.66], "O54": [9.75, 2.0, 8.15], "O58": [3.35, 3.49, 7.86], "O63": [0.85, 11.32, 5.13], "O67": [9.47, 3.26, 10.46], "O76": [4.54, 2.84, 4.82], "Si100": [8.16, 3.18, 4.23], "Si101": [5.99, 3.37, 5.34]}}, {"charge": "−1", "unpaired_electrons": 1, "carriers": "some trapped elsewhere in the film", "lowest_of_the_charges_tried_at_fermi_levels": "above 5.04 eV", "formation_energy_in_hse06_ev": 10.67, "formation_energy_in_r2scan_ev": 9.94, "correction_included_in_hse06_ev": 0.17, "shortest_new_or_shortened_unbridged_contacts_between_the_films_cations": ["Si100–Si101 at 2.43 Å"], "atoms_with_most_spin": [{"atom": "La15", "spin": 0.28, "from_where_the_vacancy_was_made_angstrom": 5.4, "bonds": "O at 2.25, O at 2.43, O at 2.46, O at 2.51, O at 2.60, O at 2.75, O at 2.95, O at 3.09 Å"}, {"atom": "La10", "spin": 0.19, "from_where_the_vacancy_was_made_angstrom": 7.4, "bonds": "O at 2.27, O at 2.29, O at 2.39, O at 2.40, O at 2.58, O at 2.94 Å"}, {"atom": "La2", "spin": 0.18, "from_where_the_vacancy_was_made_angstrom": 4.5, "bonds": "O at 2.30, O at 2.42, O at 2.50, O at 2.58, O at 2.59, O at 2.84, O at 3.04, O at 3.15 Å"}], "other_minima": [{"uncorrected_energy_over_this_in_hse06_ev": 0.78, "unpaired_electrons": 1, "carriers": "on or beside the defect"}], "unpaired_electrons_tried_in_either_method": [1], "starts": {"HSE06": 4, "r²SCAN": 22}, "largest_force_ev_per_angstrom": 0.008, "relaxed_positions_of_atoms_that_moved_over_0.15_angstrom": {"La10": [2.39, 8.29, 5.95], "La15": [5.54, 9.53, 6.32], "La18": [7.59, 0.43, 6.04], "O23": [5.11, 6.28, 0.85], "O27": [6.05, 5.82, 8.25], "O29": [3.62, 8.46, 2.88], "O34": [9.06, 2.09, 5.1], "O38": [1.07, 8.47, 4.11], "O39": [5.98, 5.04, 5.39], "O46": [8.71, 4.64, 4.61], "O48": [8.15, 2.84, 2.7], "O51": [4.2, 7.52, 7.3], "O54": [9.8, 2.0, 8.22], "O57": [3.23, 5.83, 3.81], "O63": [0.79, 11.38, 5.08], "O66": [2.54, 0.41, 8.93], "O67": [9.46, 3.28, 10.49], "O69": [3.34, 10.63, 4.45], "O71": [5.81, 11.76, 6.24], "O76": [4.48, 2.89, 4.82], "O78": [3.13, 10.31, 7.38], "O81": [0.95, 6.51, 6.13], "O86": [4.65, 7.15, 9.95], "Si100": [8.11, 3.16, 4.27], "Si102": [5.3, 7.24, 8.42], "Si106": [8.76, 2.81, 9.1]}}, {"charge": "−2", "unpaired_electrons": 0, "carriers": "on or beside the defect", "formation_energy_in_hse06_ev": 16.76, "formation_energy_in_r2scan_ev": 15.26, "correction_included_in_hse06_ev": 0.6, "other_minima": [{"uncorrected_energy_over_this_in_hse06_ev": -0.27, "unpaired_electrons": 0, "carriers": "some trapped elsewhere in the film"}], "unpaired_electrons_tried_in_either_method": [0], "starts": {"HSE06": 2, "r²SCAN": 18}, "largest_force_ev_per_angstrom": 0.041, "relaxed_positions_of_atoms_that_moved_over_0.15_angstrom": {"La2": [5.41, 6.29, 3.88], "La7": [8.21, 5.59, 6.56], "La8": [8.07, 2.14, 0.96], "La9": [6.82, 9.97, 1.7], "La16": [11.2, 1.86, 6.33], "La17": [9.49, 6.29, 2.85], "La18": [7.53, 0.72, 6.0], "La19": [2.36, 3.59, 3.9], "O21": [11.96, 5.75, 4.08], "O24": [7.46, 1.86, 9.72], "O26": [5.97, 2.64, 6.95], "O29": [3.8, 8.32, 3.62], "O30": [6.93, 7.58, 5.36], "O31": [5.19, 1.36, 0.54], "O32": [7.9, 8.35, 3.01], "O34": [9.04, 2.44, 5.6], "O35": [0.58, 3.78, 10.81], "O36": [2.05, 1.31, 5.24], "O39": [6.2, 4.74, 5.29], "O46": [9.03, 4.76, 4.42], "O47": [3.05, 2.43, 1.71], "O48": [8.92, 2.62, 2.87], "O49": [0.46, 2.52, 1.64], "O52": [1.34, 4.98, 1.19], "O53": [5.74, 9.98, 3.8], "O54": [9.86, 1.92, 8.42], "O55": [4.16, 10.48, 1.87], "O57": [3.31, 5.57, 3.58], "O61": [10.87, 10.84, 2.45], "O62": [8.14, 4.07, 8.53], "O63": [0.8, 11.26, 5.14], "O65": [6.92, 11.22, 10.9], "O67": [9.46, 3.29, 10.58], "O69": [3.33, 10.67, 4.53], "O71": [5.73, 11.81, 6.36], "O74": [1.64, 0.55, 2.77], "O76": [4.19, 3.02, 5.1], "O78": [3.1, 10.34, 7.44], "O80": [9.92, 0.86, 11.58], "O89": [9.53, 7.8, 4.9], "Si100": [9.66, 3.22, 4.23], "Si101": [5.86, 3.09, 5.25], "Si106": [8.77, 2.75, 9.22]}}]}